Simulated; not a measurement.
{"formula": "InSbO3", "space_group": "R-3", "property": "band gap under pressure", "method": {"name": "r²SCAN+rVV10, from cells of slightly less and more volume with the shape and atoms relaxed, at 0 K", "program": "dft", "known_error": "In our tests of r²SCAN on nine mostly stiff crystals without moments, the gap's dE/d ln V was on average 1.0 eV from the measured one and its dE/dP 7 meV per GPa, though a soft crystal's error per GPa can be many times that."}, "notes": ["Its molecules, chains or layers are only weakly bound to one another, so the modulus, and any slope per GPa, is rough.", "The slopes leave out spin–orbit coupling, which can change them.", "The remaining notes are on the crystal's structure and ground state.", "The gap in r²SCAN+rVV10 is typically 20 to 30% too narrow, by our tests."], "values": {"gap_slope_with_pressure_meV_per_GPa": -114, "gap_slope_with_log_volume_eV": 2.6, "least_direct_gap_slope_with_log_volume_eV": 2.32, "hydrostatic_bulk_modulus_GPa": 22.7}, "structure": {"cell": {"a": 5.366, "c": 20.01}, "sites": [["In", "6c", 0, 0, 0.1667], ["Sb", "6c", 0, 0, 0.3951], ["O", "18f", -0.0005, 0.3254, 0.4412]], "relaxed_in": "r²SCAN+rVV10", "starting_structure": "a calculated one from the Open Quantum Materials Database"}, "ground_state": {"method": "r²SCAN+rVV10", "program": "dft", "energy_above_hull_meV_per_atom": 59, "band_gap_eV": 3.46, "band_gap_with_spin_orbit_eV": 3.45, "magnetic_order": "none"}, "notes_on_the_results": {"notes": ["With 2% less and more volume (steps of 0.02 in ln V), and the shape and atoms relaxed, the pressure changes by +0.51 and −0.40 GPa, which is a bulk modulus of 22.7 GPa. Each 1% of volume changes a by 0.04% and c by 0.92%.", "The r²SCAN+rVV10 gap changes by −52 meV when squeezed and by +52 meV when stretched, so dE/d ln V is 2.60 eV and dE/dP is −114.5 meV per GPa.", "The least direct gap changes by −46 meV when squeezed and by +47 meV when stretched, so its dE/d ln V is 2.32 eV and its dE/dP is −102.0 meV per GPa."]}, "run_times": {"this_property": ["r²SCAN+rVV10 relaxation in a fixed cell, 5 runs (10 atoms, 245 k-points): from 8 s (1 step) to 20 s (4 steps) on 16 vCPUs (Intel Xeon), summing to 71 s.", "r²SCAN+rVV10 single point with band energies, 3 runs (10 atoms, 81 k-points, bands at 29 k-points): 11 to 15 s each on 4 vCPUs (Intel Xeon), summing to 37 s.", "Together these used 21 vCPU-minutes."]}}